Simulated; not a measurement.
{"formula": "La2ZnGa4Al3", "space_group": "P-4m2", "property": "optical response and colour of a metal", "method": {"name": "r²SCAN", "program": "dft", "known_error": "In our tests on 21 metals, its reflectance near 633 nm missed the measured one by 4 percentage points in the median, but by 19 to 28 in copper, TiN and AuAl₂, and in an earlier test by 38 in VN."}, "notes": ["The spectrum is that of independent particles, without local fields or spin–orbit coupling. The free electrons' damping isn't calculated, but taken as 0.1 eV. The transitions between bands are smeared by 0.1 eV, and their lifetimes, which would smooth peaks and dips, are left out.", "A reflectance is a flat surface's at normal incidence, and the colour is that of its mirror reflection in daylight. They and ε are means over polarisations. The film is free-standing and has that mean ε, and the sunlight is AM1.5G. The sphere is far smaller than the wavelength, and a value for a range is a mean over photon energy. The dip is the lowest clear local minimum from 390 to 750 nm, and its place is only rough.", "r²SCAN misplaces the f levels of La, so the transitions from or to them are unreliable.", "The lowest plasmon is taken as the first energy at which ε₁ rises through zero with an ε₂ under 2, or under 5 if that zero is sharp. The strongest peak of energy loss can lie far higher. Over 8 eV ε₁ often grazes zero, so the plasmon can be many eV wide, and another zero could have counted. Its energy hasn't been tested against measurement."], "values": {"unscreened_plasma_energy_of_free_electrons_eV": 4.33, "least_unscreened_plasma_energy_over_polarisations_eV": 3.17, "polarisation_of_plasmon_and_onset": "across c", "lowest_plasmon_eV": 13.46, "interband_onset_eV": null, "reflectance_percent": {"450 nm": 61, "550 nm": 60, "633 nm": 61, "650 nm": 61}, "permittivity_at_633_nm": {"ε1": -2.6, "ε2": 28}, "dip_in_reflectance": {"wavelength_nm": 500, "reflectance_percent": 59}, "interband_ε2": {"0.5 eV": 53, "0.75 eV": 59, "1 eV": 43, "1.25 eV": 36, "1.5 eV": 33, "2 eV": 27, "3 eV": 20, "5 eV": 6.6}, "plasmonic_quality_−ε1/ε2_at_633_nm": 0.09, "colour_CIELAB": {"L*": 82, "a*": 1, "b*": -1, "C*": 1}, "sunlight_absorbed_by_an_opaque_piece_percent": 37, "daylight_through_a_10_nm_film_percent": 16, "width_of_hyperbolic_range_eV": 0.0, "absorption_of_a_small_sphere_in_water_um2_per_um3": {"400 to 700 nm": 11, "700 to 1350 nm": 4.0}, "mean_interband_ε2_from_800_to_2500_nm": 45}, "structure": {"cell": {"a": 4.407, "c": 10.476}, "sites": [["La", "2g", 0, 0.5, 0.2523], ["Zn", "1a", 0, 0, 0], ["Ga", "1c", 0.5, 0.5, 0.5], ["Ga", "1d", 0, 0, 0.5], ["Ga", "2g", 0, 0.5, 0.8678], ["Al", "1b", 0.5, 0.5, 0], ["Al", "2g", 0, 0.5, 0.6296]], "relaxed_in": "r²SCAN", "starting_structure": "a calculated one from the Alexandria database"}, "ground_state": {"method": "r²SCAN", "program": "dft", "energy_above_hull_meV_per_atom": 34, "magnetic_order": "none"}, "notes_on_the_results": {"notes": ["The free electrons' plasma energy is 4.33 eV (4.8 across c and 3.2 along c). The plasmon is given for light polarised across c, where the crystal conducts best. With the transitions between bands, the lowest plasmon lies at 13.46 eV, where that polarisation's ε₁ rises through zero and ε₂, with the free electrons' part, is 0.19.", "For light polarised across c, the ε₂ of the transitions between bands is already over 1 at 0.3 eV, the lowest energy that is looked at, so no onset is given. A clear window, in which it stays under 1 just above the plasmon, is looked for only where the plasmon lies under 5 eV.", "The absorption of a small sphere of it in water has no strong, clear peak between 0.5 and 5 eV, but rises to 72 μm² per μm³ by 5 eV. The sphere's plasmon needs ε₁ near −3.5 and a small ε₂.", "From 0.43 eV to 1.88 eV, ε₁ is negative for one polarisation and positive for another. But to count as hyperbolic it has to be larger in size than ε₂ in both, and no such range is 0.05 eV wide. Within that stretch it comes nearest at 0.53 eV, where ε is −34 + 79i across c and 17 + 41i along c."]}, "run_times": {"this_property": ["r²SCAN single point with independent-particle optics (10 atoms, 294 k-points, 147-point k-mesh for the optics, 132 bands, k·p interpolation between the k-points): 86 s on 4 vCPUs (AMD EPYC)."]}}